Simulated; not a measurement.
{"formula": "SrCuMgF6", "space_group": "C2/c", "property": "a calculation that gave no result", "of": {"calculation": "magnetocrystalline anisotropy", "settings": {"functional": "r2SCAN", "self-consistent": false}}, "method": {"name": "magnetocrystalline anisotropy, for the crystal as relaxed in r²SCAN+U (U = 3 eV on Cu)", "program": "dft"}, "notes": ["The remaining notes are on the crystal's structure and ground state.", "In our tests on five chlorides and bromides, the gap in r²SCAN with a U was up to 1.5 eV too narrow. We have tested no fluoride, whose gap may be several eV too narrow.", "r²SCAN+U can choose the wrong magnetic order, or give one to a crystal that really has none.", "With a U, an order of the d orbitals can distort a crystal far more than it really does."], "caution": "The crystal's structure or ground state is in some doubt; see the notes after the results.", "structure": {"cell": {"a": 5.166, "b": 9.246, "c": 10.43, "beta": 91.26}, "sites": [["Sr", "4a", 0, 0, 0], ["Cu", "4e", 0, 0.334, 0.25], ["Mg", "4e", 0, 0.6658, 0.25], ["F", "8f", 0.1371, 0.4908, 0.6436], ["F", "8f", 0.1879, 0.1799, 0.6502], ["F", "8f", 0.1897, 0.184, 0.1389]], "relaxed_in": "r²SCAN+U (U = 3 eV on Cu)", "starting_structure": "a calculated one from the Alexandria database"}, "ground_state": {"method": "r²SCAN+U", "program": "dft", "energy_above_hull_meV_per_atom": 39, "magnetic_order": "ferromagnetic", "kind_of_order_is_decided_in_this_method": false}, "notes_on_the_results": {"notes": ["The anisotropy is not settled, since second variation couldn't be solved, and self-consistent runs alone aren't made for an order of so low a symmetry. The finest k-mesh has 48 points, with a smearing of 0.05 eV.", "The remaining notes are on the crystal's structure and ground state.", "The crystal's relaxation began in space group P-31c with 18 atoms in the primitive cell, and didn't keep that symmetry.", "The magnetic order is undecided, since the lowest states are too close to rank with confidence.", "The gap depends on the order: in r²SCAN+U and on the same k-points, another state, with opposed spins and no net moment, has a gap that is 0.06 eV wider."]}, "run_times": {"this_calculation": ["r²SCAN single point with force-theorem magnetic anisotropy, stopped by an error (18 atoms, 48 k-points, spin-polarised): 29 s on 16 vCPUs (AMD EPYC).", "r²SCAN single point (18 atoms, 48 k-points, spin-polarised): 27 s on 4 vCPUs (AMD EPYC).", "pymatgen, Ewald sums of magnetic dipoles: 2 s on 4 vCPUs (AMD EPYC).", "Together these used 9.7 vCPU-minutes."]}}